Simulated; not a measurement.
{"material": "amorphous SiO₂/largely crystalline HfO₂ with an oxide layer of 75% Ba and 25% Ti", "family": "dipole layers between amorphous silica and largely crystalline hafnia", "design": {"dopant": "Ba", "codopant": "Ti", "share": 25}, "added_cations_1e14_per_cm2": {"Ba": 5.44, "Ti": 1.81}, "method": "Learned potentials made this structure. NEP89 quenched the two films, and PET-MAD relaxed them, and then, with every mass set to 25 u, melted the middle of the stack at 5000 K, held it at 3200 K for 4.5 ps, cooled it to 1400 K in 9 ps and then to 100 K, and relaxed it. r²SCAN at 500 eV (PAW, Γ point, dipole correction) then relaxed it for up to 12 steps, towards 0.12 eV/Å. Atoms tagged 0 stayed where the potentials put them, and those tagged 2 moved as one body. The undoped stacks' and crystalline oxides' values were calculated beforehand in the DFT code, with the same PAW files. A threshold shift is the vacuum step of a blank, which is the same stack with a layer of HfO₂, less this stack's.", "check_against_measurements": "This method missed its check: for six elements, differences between mean shifts were 0.32 V off, where 0.25 was allowed and predicting no change gives 0.44. That supports a large change's direction, and not its size. The other quantities are unchecked. No measured shift was compared for Ba. Measured with Ti alone, in other stacks: about +0.25 V for 1 nm of its oxide (Maeng et al., Applied Physics Letters 96, 082905, 2010).", "limits": "There is no silicon channel, gate metal or fixed charge, and the layer was put at the interface by hand. The potentials have no explicit long-range electrostatics. PET-MAD's energies favour large dipoles more than r²SCAN's do, so it probably exaggerates differences between layers. The slab's free faces can set its gap. The melt's height is fixed by an assumed volume for each oxide, which the added thickness mostly repeats.", "note": "This is one small glass. Its step scatters from glass to glass by 0.6 to 1.2 V, depending on the layer, so only the mean of many is a prediction. A state's shares are as the DFT code divides it among the atoms, and another division would give other shares.", "zero_of_the_shifts": "The blank only adds HfO₂ to HfO₂, which should shift nothing, yet its vacuum step lies 0.26 ± 0.05 V from that of the stack with no layer, for an unknown cause. So the zero of these shifts is unsure by about that much, and those from the blank were mostly more negative than the measured ones.", "threshold_shift_of_all_cells_V": {"mean": -1.033, "standard_error": 0.081, "cells": 127, "mean_from_the_stack_with_no_layer": -0.768}, "r2SCAN": {"vacuum_step_hafnia_less_silica_eV": -0.638, "slab_gap_eV": 3.426, "highest_filled_state_shares": {"O": 0.91, "Si": 0.0, "Hf": 0.03, "Ti": 0.0, "Ba": 0.05}, "lowest_empty_state_shares": {"O": 0.28, "Si": 0.0, "Hf": 0.11, "Ti": 0.58, "Ba": 0.02}, "threshold_shift_V": -0.247, "largest_force_left_eV_per_angstrom": 0.116, "dopants": {"Ba": {"effective_coordination_number": 5.95, "oxygen_bond_angstrom": 2.738, "share_of_its_oxygens_on_Si": 0.29, "share_of_its_oxygens_on_Hf": 0.68}, "Ti": {"effective_coordination_number": 4.03, "oxygen_bond_angstrom": 1.848, "share_of_its_oxygens_on_Si": 0.22, "share_of_its_oxygens_on_Hf": 0.67}}, "Si_O_Si_bridges": 47, "oxygens_on_one_Si": 3, "O_O_bonds": 0}, "structure_from_the_learned_potentials": {"cell_angstrom": [10.5, 10.5, 29.0], "elements": "O Si O O O O Si O O O Si O O Si O O Si Si Si O O Si O O O Si Si O Si O O O Si O O Si Si O O Si O Si O Si O O O O Si Si O O Si O O Si O O Si O O O O O O O Si O O O Si O O O Hf O O O O O Hf O O Hf O O Hf O O O Hf O O O Hf O O O Hf O Hf O O O O O O O O O O O Hf O O Hf Hf Hf O O Hf O O Hf Hf Hf Hf Hf Hf Hf O O O Hf Hf Hf O O O O O O Hf O Ti Ba Ba O O Ba O O Ba O O Ba O O Ti Ba O O", "tags": "010010001011001101110100101100110100100110001000000100100001011101101111112212221112112212212112212111222112122222112122222121222111111121111212111111111111111111", "positions_angstrom": [[7.891, 5.193, 6.159], [9.322, 1.805, 10.13], [6.822, 0.282, 7.888], [1.609, 0.13, 7.839], [3.678, 9.079, 11.865], [0.536, 1.276, 5.718], [8.693, 3.921, 6.823], [8.406, 7.182, 7.86], [2.82, 6.632, 11.93], [0.491, 7.145, 7.752], [8.826, 4.691, 9.925], [7.776, 1.749, 9.706], [2.058, 3.404, 5.209], [9.74, 7.282, 8.799], [9.726, 6.053, 9.936], [7.077, 8.914, 9.717], [4.563, 2.6, 8.097], [2.562, 8.088, 11.174], [2.259, 5.147, 11.368], [5.398, 5.125, 12.365], [5.439, 8.671, 7.592], [10.074, 9.41, 11.338], [3.94, 5.146, 5.07], [1.858, 6.798, 5.479], [2.455, 5.324, 9.743], [4.308, 0.776, 5.769], [5.967, 5.788, 11.072], [1.105, 8.714, 11.401], [6.03, 9.64, 8.742], [7.02, 7.79, 5.686], [6.148, 9.927, 11.99], [4.017, 1.203, 11.721], [7.302, 1.797, 8.155], [9.844, 8.653, 9.715], [4.41, 7.724, 5.324], [0.564, 7.515, 6.156], [7.099, 8.735, 11.311], [9.622, 7.086, 5.528], [4.414, 2.258, 5.02], [3.191, 2.311, 10.844], [9.68, 0.549, 11.055], [1.221, 1.483, 8.641], [6.127, 2.892, 8.195], [3.434, 6.524, 5.806], [1.873, 1.62, 10.132], [3.928, 3.719, 7.143], [5.436, 10.142, 5.411], [4.317, 1.161, 7.36], [8.194, 6.815, 6.28], [3.628, 3.622, 5.554], [8.135, 2.38, 6.871], [9.75, 3.907, 14.137], [0.884, 2.815, 6.138], [3.536, 6.479, 7.416], [10.126, 1.57, 8.776], [1.424, 10.497, 6.217], [8.848, 4.271, 8.384], [2.868, 0.084, 5.481], [5.616, 8.594, 5.975], [9.443, 3.349, 10.741], [0.703, 9.109, 5.898], [7.384, 5.072, 10.546], [10.328, 9.989, 13.047], [4.867, 10.226, 9.726], [10.112, 3.799, 6.05], [4.074, 2.748, 9.594], [3.533, 6.396, 9.051], [1.507, 2.741, 7.654], [4.997, 6.06, 9.741], [8.6, 8.742, 11.902], [4.661, 10.264, 11.338], [2.999, 7.843, 9.625], [2.958, 0.562, 20.404], [7.25, 7.939, 18.264], [10.033, 0.493, 22.451], [8.285, 9.876, 22.164], [8.638, 0.236, 18.306], [6.533, 9.554, 23.975], [8.284, 7.153, 21.972], [8.281, 1.903, 21.964], [2.983, 9.507, 16.952], [0.649, 3.334, 17.359], [8.275, 5.495, 18.3], [4.782, 8.407, 23.553], [10.182, 0.5, 20.312], [1.624, 5.369, 15.144], [1.282, 8.409, 23.556], [1.282, 4.63, 22.166], [5.341, 2.816, 18.154], [4.782, 9.877, 22.161], [8.282, 3.154, 23.55], [6.504, 6.139, 20.399], [8.283, 4.628, 22.164], [2.648, 7.552, 16.609], [8.196, 6.88, 19.793], [3.034, 1.862, 23.92], [3.037, 7.113, 23.928], [1.816, 10.423, 15.508], [6.532, 5.742, 22.455], [1.829, 8.726, 18.884], [6.798, 3.501, 17.092], [4.378, 0.009, 18.246], [4.78, 4.629, 22.165], [6.529, 7.114, 23.923], [6.532, 1.862, 23.918], [9.991, 5.75, 20.306], [1.258, 0.745, 18.01], [4.779, 7.154, 21.968], [2.912, 6.154, 20.167], [4.78, 1.903, 21.964], [10.029, 1.86, 23.923], [1.282, 9.878, 22.163], [3.032, 0.493, 22.449], [1.279, 7.156, 21.974], [6.538, 0.94, 20.213], [9.955, 4.4, 18.586], [8.284, 8.406, 23.555], [0.737, 6.899, 16.166], [3.031, 9.555, 23.976], [1.279, 1.905, 21.966], [4.781, 3.154, 23.55], [10.034, 9.553, 23.979], [10.03, 7.111, 23.932], [1.186, 7.084, 19.826], [10.032, 5.744, 22.458], [0.816, 1.722, 16.173], [1.281, 3.156, 23.552], [6.534, 0.491, 22.448], [3.031, 5.744, 22.457], [8.474, 1.584, 19.754], [9.818, 8.228, 19.706], [0.81, 5.973, 18.11], [3.006, 2.902, 19.398], [7.538, 6.734, 16.653], [10.347, 9.7, 18.511], [4.605, 1.517, 19.57], [6.532, 4.302, 23.978], [6.119, 5.308, 16.472], [10.214, 3.002, 19.975], [8.327, 2.975, 18.292], [9.312, 6.18, 15.957], [10.032, 4.301, 23.98], [1.418, 1.835, 19.83], [3.03, 4.302, 23.98], [0.26, 9.632, 14.742], [6.667, 10.241, 16.568], [4.609, 7.182, 14.235], [7.067, 7.79, 15.092], [6.47, 7.294, 11.666], [4.754, 8.079, 19.721], [1.695, 2.612, 14.644], [6.944, 2.28, 15.642], [8.359, 1.878, 13.558], [9.779, 0.749, 15.431], [10.404, 8.818, 16.696], [8.905, 6.421, 13.36], [4.48, 9.298, 15.794], [2.888, 3.642, 11.712], [0.973, 4.143, 13.97], [3.249, 4.774, 17.752], [0.899, 5.009, 12.228], [0.47, 7.85, 14.379]]}, "structure_after_r2SCAN": {"cell_angstrom": [10.5, 10.5, 29.0], "elements": "O Si O O O O Si O O O Si O O Si O O Si Si Si O O Si O O O Si Si O Si O O O Si O O Si Si O O Si O Si O Si O O O O Si Si O O Si O O Si O O Si O O O O O O O Si O O O Si O O O Hf O O O O O Hf O O Hf O O Hf O O O Hf O O O Hf O O O Hf O Hf O O O O O O O O O O O Hf O O Hf Hf Hf O O Hf O O Hf Hf Hf Hf Hf Hf Hf O O O Hf Hf Hf O O O O O O Hf O Ti Ba Ba O O Ba O O Ba O O Ba O O Ti Ba O O", "tags": "010010001011001101110100101100110100100110001000000100100001011101101111112212221112112212212112212111222112122222112122222121222111111121111212111111111111111111", "positions_angstrom": [[7.891, 5.193, 6.159], [9.327, 1.741, 10.134], [6.822, 0.282, 7.888], [1.609, 0.13, 7.839], [3.639, 9.022, 11.829], [0.536, 1.276, 5.718], [8.693, 3.921, 6.823], [8.406, 7.182, 7.86], [2.785, 6.535, 11.893], [0.491, 7.145, 7.752], [8.875, 4.648, 9.919], [7.781, 1.729, 9.702], [2.058, 3.404, 5.209], [9.74, 7.282, 8.799], [9.74, 6.041, 9.922], [7.033, 8.846, 9.699], [4.563, 2.6, 8.097], [2.565, 8.001, 11.143], [2.23, 5.07, 11.305], [5.282, 4.913, 12.146], [5.439, 8.671, 7.592], [10.04, 9.28, 11.293], [3.94, 5.146, 5.07], [1.858, 6.798, 5.479], [2.515, 5.223, 9.697], [4.308, 0.776, 5.769], [5.957, 5.666, 10.959], [1.093, 8.595, 11.251], [6.03, 9.64, 8.742], [7.02, 7.79, 5.686], [6.124, 9.818, 11.974], [4.015, 1.138, 11.721], [7.302, 1.797, 8.155], [9.795, 8.658, 9.664], [4.41, 7.724, 5.324], [0.564, 7.515, 6.156], [7.032, 8.598, 11.285], [9.622, 7.086, 5.528], [4.414, 2.258, 5.02], [3.199, 2.245, 10.848], [9.664, 0.465, 11.057], [1.221, 1.483, 8.641], [6.127, 2.892, 8.195], [3.434, 6.524, 5.806], [1.869, 1.59, 10.13], [3.928, 3.719, 7.143], [5.436, 10.142, 5.411], [4.317, 1.161, 7.36], [8.194, 6.815, 6.28], [3.628, 3.622, 5.554], [8.135, 2.38, 6.871], [9.84, 3.446, 13.806], [0.884, 2.815, 6.138], [3.536, 6.479, 7.416], [10.125, 1.522, 8.772], [1.424, 10.497, 6.217], [8.848, 4.271, 8.384], [2.868, 0.084, 5.481], [5.616, 8.594, 5.975], [9.486, 3.296, 10.696], [0.703, 9.109, 5.898], [7.44, 5.008, 10.564], [10.29, 9.671, 12.968], [4.862, 10.22, 9.719], [10.112, 3.799, 6.05], [4.066, 2.72, 9.599], [3.578, 6.316, 9.024], [1.507, 2.741, 7.654], [5.074, 5.942, 9.586], [8.544, 8.573, 11.815], [4.64, 10.19, 11.332], [3.079, 7.752, 9.621], [3.001, -0.215, 20.076], [7.267, 7.201, 18.008], [10.064, -0.354, 22.112], [8.317, 9.03, 21.825], [8.672, -0.546, 18.018], [6.565, 8.708, 23.637], [8.315, 6.306, 21.633], [8.312, 1.057, 21.626], [3.018, 8.876, 16.723], [0.841, 2.626, 17.174], [8.315, 4.718, 17.866], [4.813, 7.561, 23.214], [10.244, -0.293, 19.988], [1.718, 4.757, 14.856], [1.313, 7.562, 23.218], [1.313, 3.784, 21.828], [5.413, 2.155, 17.959], [4.813, 9.031, 21.822], [8.313, 2.308, 23.212], [6.551, 5.272, 20.038], [8.314, 3.782, 21.826], [2.728, 6.908, 16.355], [8.219, 6.068, 19.45], [3.065, 1.015, 23.581], [3.068, 6.266, 23.59], [1.912, 9.819, 15.212], [6.564, 4.895, 22.116], [1.858, 7.978, 18.631], [6.846, 2.992, 16.964], [4.44, -0.698, 17.978], [4.811, 3.783, 21.826], [6.56, 6.267, 23.585], [6.563, 1.016, 23.579], [10.01, 4.934, 19.96], [1.38, -0.012, 17.705], [4.81, 6.308, 21.63], [2.933, 5.367, 19.799], [4.811, 1.057, 21.626], [10.06, 1.014, 23.584], [1.313, 9.032, 21.825], [3.063, -0.354, 22.11], [1.31, 6.31, 21.635], [6.582, 0.134, 19.899], [10.004, 3.611, 18.314], [8.315, 7.56, 23.216], [0.809, 6.25, 15.875], [3.062, 8.708, 23.638], [1.31, 1.059, 21.628], [4.812, 2.308, 23.211], [10.065, 8.707, 23.641], [10.061, 6.265, 23.594], [1.208, 6.312, 19.496], [10.063, 4.898, 22.119], [1.002, 1.106, 15.884], [1.312, 2.31, 23.214], [6.565, -0.356, 22.11], [3.062, 4.898, 22.118], [8.512, 0.797, 19.453], [9.84, 7.426, 19.352], [0.817, 5.262, 17.758], [3.07, 2.171, 19.163], [7.57, 6.132, 16.331], [10.402, 8.971, 18.263], [4.662, 0.794, 19.324], [6.563, 3.456, 23.639], [6.083, 4.763, 16.234], [10.268, 2.211, 19.691], [8.372, 2.24, 18.07], [9.369, 5.667, 15.593], [10.063, 3.455, 23.642], [1.49, 1.084, 19.517], [3.061, 3.456, 23.641], [0.333, 9.043, 14.584], [6.647, 9.694, 16.313], [4.571, 6.569, 14.17], [7.094, 7.285, 14.865], [6.364, 7.168, 11.598], [4.785, 7.295, 19.393], [1.7, 2.031, 14.27], [7.017, 1.809, 15.498], [8.477, 1.332, 13.51], [9.888, 0.218, 15.354], [10.49, 8.181, 16.392], [9.01, 6.053, 13.058], [4.471, 8.758, 15.508], [2.814, 3.543, 11.752], [1.056, 3.618, 13.606], [3.306, 4.046, 17.484], [0.821, 4.885, 12.037], [0.632, 7.328, 14.093]]}, "run_times": ["melt and quench of 2 cells with the learned potential PET-MAD, 64 runs (162 atoms): 2,388 to 5,431 s each on 4 vCPUs (AMD EPYC, Intel Xeon).", "r²SCAN relaxation, 127 runs (162 atoms): 102 to 823 s each on 16 vCPUs (AMD EPYC, Intel Xeon).", "HSE06 single point, 4 runs (162 atoms): 502 to 1,070 s each on 16 vCPUs (AMD EPYC, Intel Xeon)."]}